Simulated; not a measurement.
{"formula": "W3Se4S2", "space_group": "P-6m2", "property": "point defect", "of": {"defect": "Nb on W's site", "site": ["W", "1a", 0, 0, 0]}, "method": {"name": "HSE06 supercell at one k-point, with the atoms held where r²SCAN+rVV10 left them after a search in PBEsol, and corrected for its size", "program": "VASP 6.6.1, with our DFT code for the band gap and the permittivities, and pydefect 0.10.1 for the correction"}, "notes": ["Where Nb has a partly filled d or f shell, its levels are less sure, since its structures and spins come from semilocal functionals, and a hybrid too can misplace such a shell.", "Each charge's spin was chosen at a k-point that splits degenerate levels, and in PBEsol unless another came close there, so a higher one may be the true one. Only the nearest neighbours are listed, so longer bonds may be left out.", "The remaining notes are on the crystal's structure and ground state.", "With spin–orbit coupling a gap in r²SCAN+rVV10 is usually too narrow, so it needn't be nearer the real one than the gap without."], "caution": "Some of these results are doubtful; see the notes after them.", "values": {"host_band_gap_eV": 1.07, "stable_charges": [0, -1], "further_charges_may_be_stable": true, "transition_levels": [{"charges": "0/-1", "above_valence_band_eV": null, "below_conduction_band_eV": null}]}, "structure": {"cell": {"a": 3.253, "c": 20.001}, "sites": [["W", "1a", 0, 0, 0], ["W", "2h", "1/3", "2/3", 0.3197], ["Se", "2g", 0, 0, 0.2356], ["Se", "2g", 0, 0, 0.4038], ["S", "2h", "1/3", "2/3", 0.0768]], "relaxed_in": "r²SCAN+rVV10", "starting_structure": "a calculated one from the Alexandria database"}, "ground_state": {"method": "r²SCAN+rVV10", "program": "our DFT code", "energy_above_hull_meV_per_atom": 21, "magnetic_order": "none"}, "notes_on_the_results": {"notes": ["The perfect crystal gains by a distortion that a defect or a carrier set off in another calculation, so it is probably unstable at 0 K, and these numbers are for the undistorted form.", "Charges from +1 to −1 were calculated, in a supercell of 81 atoms whose images lie 9.8 Å apart. There, at one mean-value k-point, away from Γ, VASP relaxed ten defect structures with PBEsol, and then, with r²SCAN+rVV10, the best at each charge that the defect held. A relaxation stops, often at its first step in the second functional, once it is predicted to gain under 4 meV more in the first or 8 meV in the second, and that gain is counted. One that runs out of steps may have up to 50 meV left. The size correction (after Kumagai and Oba) uses a static permittivity of 5.3 to 13.9 by axis. Of two sites it is on the one that is lowest at a charge of +1, by 0.59 eV in PBEsol. Its other charges were started only there, and on another site its levels may differ.", "VASP then ran HSE06 on three of the defect's structures and on the perfect cell, with the atoms held. Those are the states that were stable in r²SCAN or might become so, with any other spin that lay lowest in PBEsol but that neither of the two could hold, and the hybrid hasn't tested any other charge. The valence-band top is the perfect cell's highest level, moved by r²SCAN's step from its k-point to the true top, and the gap of 1.1 eV is HSE06's by our DFT code. These values leave out spin–orbit coupling, which narrows the ground state's gap by 0.14 eV.", "A carrier is widely spread in the hybrid. In so small a cell its exchange with itself and the size correction then make its level too deep, so that isn't settled. In our tests such acceptors came out 0.15 to 0.35 eV deeper than measured.", "A charge of +1 isn't counted, since its last carriers are probably the band's own, which only so small a cell holds near the defect.", "As the Fermi level rises through the gap, the defect's charge seems to go from +1 to 0, then −1. (+1/0) isn't settled, and came out 0.08 eV above the valence-band top and 0.99 eV below the conduction-band bottom. (0/−1) isn't settled, and came out 0.22 eV above the valence-band top and 0.86 eV below the conduction-band bottom.", "Counting from the valence-band top, the study from r²SCAN+rVV10's energies, in the same gap, has (0/−1) shallow, about 0.11 eV from the valence-band top by a hydrogen-like model.", "At a charge of +1, it has 6 S at 2.47 Å, where W had 6 S at 2.43 Å. At a charge of 0, with one unpaired electron, it has 6 S at 2.47 Å, where W had 6 S at 2.43 Å. At a charge of −1, it has 6 S at 2.47 Å, where W had 6 S at 2.43 Å.", "At a charge of +1 and 0 a carrier has a wide orbital, which in so small a cell gains up to 0.08 eV too much by exchange with itself, so it may be bound that much less.", "The remaining notes are on the crystal's structure and ground state.", "At its size, the gap in r²SCAN+rVV10 is typically 20 to 40% too narrow, by our tests, and can be under half the real one."], "on_the_method": {"known_error": "Only two deep acceptors' levels were checked, which were 0.06 and 0.13 eV deeper than measured."}}, "run_times": {"this_property": ["Our DFT code, r²SCAN single point, 2 runs (9 atoms): 12 s (98 k-points) and 19 s (288 k-points) on 4 vCPUs (AMD EPYC).", "Our DFT code, r²SCAN single point with band energies, 3 runs (9 atoms, 200 k-points): from 18 s (bands at 6 k-points) to 24 s (bands at 79 k-points) on 4 vCPUs (AMD EPYC), summing to 65 s.", "Our DFT code, HSE06 single point with band energies (9 atoms, 128 k-points, bands at 3 k-points): 1.8 min on 16 vCPUs (Intel Xeon).", "Our DFT code, HSE06 single point (9 atoms, 128 k-points): 55 s on 16 vCPUs (Intel Xeon).", "Our DFT code, r²SCAN single point with band energies (9 atoms, 162 k-points, bands at 4 k-points): 13 s on 4 vCPUs (Intel Xeon).", "Our DFT code, r²SCAN DFPT Γ-point phonons, permittivity and Born charges with their ground state (9 atoms, 200 k-points, further k-points of its own for the field's response): 65 s on 16 vCPUs (Intel Xeon).", "pydefect, finite-size charge corrections, 12 runs: 2 to 3 s each on 4 vCPUs, summing to 29 s.", "Its runs, timed or not, include those on the perfect crystal, and the semilocal search for the defect's structures."]}}